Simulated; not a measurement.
{"formula": "Ba2HfZrO6", "space_group": "Fm-3m", "property": "spin–orbit splittings at the band edges", "method": {"name": "r²SCAN with spin–orbit coupling", "program": "dft", "known_error": "In our tests on 11 semiconductors with no atom heavier than tellurium, r²SCAN's split-off energies were typically 5% under the measured ones (in Carrier and Wei, arXiv:cond-mat/0403409), while its gaps are usually too narrow, and its spin splittings have had only one test against measurement (Sakano et al., arXiv:1205.3005)."}, "notes": ["The bands, and so the gap, were made self-consistent with spin–orbit coupling, with no atom moved.", "The crystal has an inversion, which with time reversal keeps every level twofold, so no band's spins are split.", "The remaining notes are on the crystal's structure and ground state.", "The gap in r²SCAN is typically 20 to 30% too narrow, by our tests."], "values": {"r²SCAN_gap_without_the_coupling_eV": 3.94, "r²SCAN_gap_with_the_coupling_eV": 3.88, "valence_top_at": "Γ", "conduction_bottom_at": "Γ", "valence_spin_splitting_meV": 0, "valence_spin_splitting_coefficient_α_eV_Å": 0, "conduction_split_off_energy_eV": 0.16, "conduction_spin_splitting_meV": 0, "conduction_spin_splitting_coefficient_α_eV_Å": 0}, "structure": {"cell": {"a": 8.382}, "sites": [["Ba", "8c", 0.25, 0.25, 0.25], ["Hf", "4a", 0, 0, 0], ["Zr", "4b", 0.5, 0.5, 0.5], ["O", "24e", 0.2491, 0, 0]], "relaxed_in": "r²SCAN", "starting_structure": "a calculated one from the Alexandria database"}, "ground_state": {"method": "r²SCAN", "program": "dft", "energy_above_hull_meV_per_atom": 0, "magnetic_order": "none"}, "notes_on_the_results": {"notes": ["Without the coupling, the valence edge at Γ is a threefold level. With it, the second pair of levels there lies under 1 meV lower than the first, and the third 17 meV lower. The closest fit to one threefold level has a split-off energy of 17 meV. That doesn't count as a value, since without the coupling another level lies only 176 meV beyond it, and may be among those pairs.", "Without the coupling, the conduction edge at Γ is a threefold level. With it, the edge there is fourfold, counting spins, and a twofold level lies 161 meV higher, which is the split-off energy."]}, "run_times": {"this_property": ["r²SCAN+SOC single point with band energies (10 atoms, 4×4×4 k-mesh, with a search for the band edges over many further k-points): 4 s on 16 vCPUs (AMD EPYC)."]}}